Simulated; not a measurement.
{"formula": "Pd3Au2B", "space_group": "Immm", "property": "Mössbauer parameters", "of": {"nucleus": "197Au"}, "method": {"name": "r²SCAN", "program": "dft", "known_error": "Those of linear gold(I) were 11 to 38% too small, and those of square-planar gold(III) up to 1.9 mm/s off, most of all where the measured one is near zero."}, "notes": ["Spin–orbit coupling is left out, which can move the gradients at and beside Au. In our tests it moved some heavy elements' by next to nothing, and Bi's in Bi₂Se₃ by over half."], "structure": {"cell": {"a": 2.957, "b": 4.215, "c": 14.227}, "sites": [["Pd", "2a", 0, 0, 0], ["Pd", "4i", 0, 0, 0.3974], ["Au", "4i", 0, 0, 0.2], ["B", "2d", 0.5, 0, 0.5]], "relaxed_in": "r²SCAN", "starting_structure": "a calculated one from the Alexandria database"}, "values": {"sites": {"Au": {"isomer_shift_mm_per_s": null, "quadrupole_splitting_mm_per_s": -0.16, "Vzz_1e21_V_per_m2": -1.51, "asymmetry": 0.26, "Vzz_axis": "along c (towards a neighbouring Pd)"}}}, "ground_state": {"method": "r²SCAN", "program": "dft", "energy_above_hull_meV_per_atom": 23, "magnetic_order": "none"}, "notes_on_the_results": {"notes": ["The parameters are for atoms at rest. Velocities are for the γ ray of 77.3 keV. The splitting has the sign of eQVzz, for the ground level's tabulated quadrupole moment Q of +547 mb (Stone, IAEA, INDC(NDS)-0833, 2021).", "At Au the isomer shift comes out as −0.13 mm/s.", "By Löwdin's projections in the DFT code, Au's d orbitals hold 9.77 electrons, and dxy + dx²−y² − (dxz + dyz)/2 − dz² is 0.00, with z along the axis of Vzz. These counts move charge from anions to cations, so they compare only between sites with like neighbours, and to about 0.03 electron. A positive imbalance makes Vzz more positive, but uneven p orbitals, which aren't counted, often outweigh it.", "The isomer shift is against a source in Pt, from the density at the nucleus by a straight line that is fitted to the measured shifts of 12 sites. It misses those by nearly a fifth of their range, so the shift isn't given as a value."]}, "run_times": {"this_property": ["r²SCAN single point with electric field gradients (6 atoms, 4,480 k-points): 68 s on 4 vCPUs (Intel Xeon).", "r²SCAN single point with electric field gradients on a coarser k-mesh as a check (6 atoms, 2,592 k-points): 40 s on 4 vCPUs (Intel Xeon).", "r²SCAN single point (6 atoms, 960 k-points): 24 s on 4 vCPUs (AMD EPYC).", "Together these used 8.8 vCPU-minutes."]}}